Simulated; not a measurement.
{"formula": "WSe2", "space_group": "P6_3/mmc", "property": "a dopant's or impurity's charge states, levels and formation energy", "of": {"defect": "V on W's site"}, "series": ["Guests on W's site in WSe2 (P6_3/mmc)", "V on W's site in different crystals"], "results": {"r²SCAN+rVV10": {"method": {"name": "r²SCAN+rVV10 supercell at one k-point, searched from several starting structures in PBEsol, corrected for its size, and set against HSE06's band edges", "program": "VASP 6.6.1 for the supercells and the alignment of the band edges, and our DFT code for the host's permittivities, gap in HSE06 and competing phases, with our own scripts for the search, the relaxations and the size correction", "known_error": "As it's run here, against 45 measured levels of 3d metals on a site (19 in Si or Ge), this method was 0.21 eV off on average, or 17% of the gap (101% at worst), and mostly too high, where guessing mid-gap is 24% off. Any that it didn't find in the gap (8) count as at its edge. That missed our pass mark, since it often mistook the change from one guest to another. As it's run here, 30 levels of 3d metals were 0.19 eV from measured ones on average, or 22% of their mean depth, and mostly too high. Any that it didn't find in the gap (1) count as at its edge. The tests of the method as it's run here weren't blind: the calculation, and our rules for which values count, were refined after results on those cases had been seen, though nothing was fitted to them. With earlier builds and no larger supercell, a blind test passed our mark on 28 levels of Ti to Cu, nearly all in tetrahedral semiconductors, whose depths were 0.18 eV from measured ones on average (21% of the mean depth), though both in gaps of over 3.5 eV were 0.8 eV too high. Formation energies were checked only for 8 interstitial 3d metals in Si, and were 0.43 eV (16%) from measured ones on average, and mostly too low.", "formation_energies": "They are VASP's, all raised by 0.01 eV, which is our DFT code's difference from it on single points at a charge of −1, each with its own elements. That is because VASP's PAW files here are lighter."}, "values": {"host_band_gap_in_HSE06_eV": 1.5, "stable_charges": [0, -1], "transition_levels": [{"charges": "0/-1", "above_valence_band_eV": 0.25, "below_conduction_band_eV": 1.26}], "formation_energy_with_fermi_level_at_valence_band_top_eV": {"+1": 0.66, "0": 0.35, "-1": 0.6}, "formation_energy_with_fermi_level_in_mid_gap_eV": -0.15, "growth_for_these_energies": {"favours_the_defect": "most", "chemical_potentials_from_elements_at_0_K_eV": {"V": -2.57, "W": -1.82}, "in_equilibrium_with": ["solid V₂Se₉ from the Materials Project", "solid V₅Se₈ from the Materials Project"]}, "unpaired_electrons": {"0": 1, "-1": 0}}, "bader_charges": {"method": "Bader's partition of r²SCAN+rVV10's density in our DFT code, on VASP's structures and spins, in units of e. They are usually much smaller than formal charges.", "by_the_cell's_charge": {"0": {"guest": 1.32, "atom_that_it_replaces": 1.18, "nearest_neighbours": [{"element": "Se", "count": 6, "mean_charge": -0.63, "in_the_perfect_crystal": -0.59}]}, "−1": {"guest": 1.3, "atom_that_it_replaces": 1.18, "nearest_neighbours": [{"element": "Se", "count": 6, "mean_charge": -0.66, "in_the_perfect_crystal": -0.59}]}}}, "second_code": {"method": "Our DFT code repeated the stable states in r²SCAN+rVV10 as single points on VASP's structures and spins, with its own PAW files and its own energies of the elements. It then searched each for a lower electronic state, with the spin free and the atoms held. The structures, the band edges, any change in a larger supercell and any hydrogen-like estimate are taken from the first calculation, so those aren't checked.", "levels_above_valence_band": {"(0/−1)": {"VASP_eV": 0.25, "dft_eV": 0.25, "difference_as_percent_of_the_gap": 0.2}}, "formation_energy_from_the_elements_in_mid_gap": {"VASP_eV": -0.91, "dft_eV": -0.9, "difference_as_percent": 1.1}, "search_by_charge": {"0": "It found no state more than 0.05 eV lower.", "−1": "It found no state more than 0.05 eV lower."}}}, "HSE06": {"method": {"name": "HSE06 supercell at one k-point, with the atoms relaxed from where r²SCAN+rVV10 left them after a search in PBEsol, and also from where the other hybrid did, and corrected for its size", "program": "Our DFT code, after the semilocal runs in VASP 6.6.1, with our own scripts for the search, the relaxations and the size correction", "known_error": "As it's run here, against 45 measured levels of 3d metals on a site (19 in Si or Ge), this method was 0.18 eV off on average, or 16% of the gap (101% at worst), where guessing mid-gap is 24% off. Any that it didn't find in the gap (7) count as at its edge. That missed our pass mark, since it often mistook the change from one guest to another. As it's run here, 30 levels of 3d metals were 0.18 eV from measured ones on average, or 21% of their mean depth. Any that it didn't find in the gap (5) count as at its edge. The tests of the method as it's run here weren't blind: the calculation, and our rules for which values count, were refined after results on those cases had been seen, though nothing was fitted to them."}, "values": {"host_band_gap_eV": 1.51, "stable_charges": [0, -1], "transition_levels": [{"charges": "0/-1", "above_valence_band_eV": 0.2, "below_conduction_band_eV": 1.32}], "capture_of_a_carrier": {"charge_before": 0, "captures": "electron", "zero_phonon_line_eV": 1.32, "relaxation_energy_eV": 0.01, "mean_phonon_energy_meV": null, "huang_rhys_factor": null, "classical_barrier_to_nonradiative_capture_eV": null, "emission_peak_if_radiative_eV": 1.31, "emission_width_at_300_K_eV": 0.05}}}, "DD-RSH-CAM": {"method": {"name": "DD-RSH-CAM supercell at one k-point, with the atoms relaxed from where r²SCAN+rVV10 left them after a search in PBEsol, and also from where the other hybrid did, and corrected for its size", "program": "Our DFT code, after the semilocal runs in VASP 6.6.1, with our own scripts for the search, the relaxations and the size correction", "known_error": "As it's run here, against 42 measured levels of 3d metals on a site (19 in Si or Ge), this method was 0.23 eV off on average, or 19% of the gap (89% at worst), where guessing mid-gap is 24% off. Any that it didn't find in the gap (7) count as at its edge. That missed our pass mark, since it often mistook the change from one guest to another. It gave no value for 3 more. As it's run here, 27 levels of 3d metals were 0.44 eV from measured ones on average, or 51% of their mean depth. We count that as a miss. Any that it didn't find in the gap (7) count as at its edge. It gave no value for 3 more, which may be the harder ones. The tests of the method as it's run here weren't blind: the calculation, and our rules for which values count, were refined after results on those cases had been seen, though nothing was fitted to them."}, "values": {"host_band_gap_eV": 1.51, "stable_charges": [0, -1], "transition_levels": [{"charges": "0/-1", "above_valence_band_eV": 0.28, "below_conduction_band_eV": 1.23}], "capture_of_a_carrier": {"charge_before": 0, "captures": "electron", "zero_phonon_line_eV": 1.23, "relaxation_energy_eV": 0.01, "mean_phonon_energy_meV": null, "huang_rhys_factor": null, "classical_barrier_to_nonradiative_capture_eV": null, "emission_peak_if_radiative_eV": 1.22, "emission_width_at_300_K_eV": 0.05}}}}, "agreement": "The functionals r²SCAN+rVV10, HSE06 and DD-RSH-CAM agree that this defect can turn negative (an acceptor level), and that it is stable at a charge of 0 and −1. A level counts here however deep it is, and needn't dope the crystal. The one level that can be compared is (0/−1): r²SCAN+rVV10, HSE06 and DD-RSH-CAM put it 17%, 13% and 19% of the way up their gaps, and differ by 6% of the gap. These results aren't independent: the hybrids start from r²SCAN+rVV10's structures and spins, or from each other's, and try no other charge, and r²SCAN+rVV10 takes HSE06's band edges.", "formation_energy_from_the_elements_in_mid_gap": {"about": "The guest comes from its element at 0 K, and any atom that it replaces returns to its own, so no compound limits their chemical potentials. The Fermi level is in the middle of HSE06's gap, and each method has its own lowest charge there. The elements have r²SCAN's structures and magnetic orders in each method, but for weak moments and moves worth under 0.05 eV, and any change that r²SCAN found in a larger supercell is added in each. Unless it's noted otherwise, the r²SCAN and rev-vdW-DF2 values are VASP's, shifted by our DFT code's difference from it on single points in r²SCAN. The HSE06 value comes from the same code and supercells as its levels, with no dispersion forces. The rev-vdW-DF2 value comes from single points in VASP on r²SCAN's structures and spins, at each charge within 0.5 eV of the lowest in r²SCAN. HSE06's and rev-vdW-DF2's formation energies haven't been checked against measurements. HSE06's value rests on elemental V and W, and a hybrid is poorly suited to a metal with partly filled d bands.", "r²SCAN+rVV10": {"program": "VASP, shifted towards our DFT code", "charge": -1, "energy_eV": -0.9}, "HSE06": {"program": "our DFT code", "charge": -1, "energy_eV": -0.92, "by_charge_with_fermi_level_at_valence_band_top_eV": {"0": -0.36, "−1": -0.17}}, "rev-vdW-DF2": {"program": "VASP, shifted towards our DFT code", "charge": -1, "energy_eV": -0.79}, "agreement": {"on_the_sign": "they agree", "spread_eV": 0.13, "spread_as_percent_of_the_mean_size": 15}}, "explaining_quantities": {"about": "These are for the first supercell, and the charges that came out stable, except those whose energy is only an estimate. Each functional relaxes from the last one's structure, and stops once it's predicted to gain under 8 meV more (16 in r²SCAN, after its first step), so distances may be a few hundredths of an Å off its own minimum, or still the last one's. One k-point can split bonds that should be equal, by as much as 6% for a soft centre in a narrow gap, and so a splitting of that size doesn't show a real distortion. A guest's move off its site may be false too. Orbitals are Kohn–Sham ones at the supercell's one k-point, which misses the band edges, and count from that functional's own valence-band top with no correction for the cell's charge, so they aren't transition levels. The nearest atoms needn't all be bonded.", "host_band_edges_on_r²SCAN+rVV10's_structure_with_the_mean_potentials_aligned": {"r²SCAN+rVV10": {"valence_band_top_eV": 0.0, "conduction_band_bottom_eV": 1.12}, "HSE06": {"valence_band_top_eV": -0.2, "conduction_band_bottom_eV": 1.3}}, "host_static_permittivity_in_r²SCAN_principal_values": [6.3, 14.6, 14.6], "r²SCAN+rVV10": {"moments_and_shares": "within VASP's atomic spheres", "nearest_atoms_of_the_replaced_atom_Å": {"Se": [2.52, 2.52, 2.53, 2.53, 2.53, 2.53]}, "by_charge": {"0": {"no_atom_moved_in_this_functional": true, "nearest_atoms_Å": {"Se": [2.46, 2.46, 2.48, 2.48, 2.48, 2.48]}, "guest_off_its_site_Å": 0.0, "largest_move_of_a_host_atom_Å": 0.06, "the_cell's_moment_μB": 1, "moment_on_the_guest_μB": 0.45, "highest_filled_orbital": {"eV": -0.2, "percent_on_the_guest": 10}, "lowest_empty_orbital": {"eV": 0.01, "percent_on_the_guest": 12}}, "-1": {"no_atom_moved_in_this_functional": true, "nearest_atoms_Å": {"Se": [2.47, 2.47, 2.48, 2.48, 2.48, 2.48]}, "guest_off_its_site_Å": 0.0, "largest_move_of_a_host_atom_Å": 0.05, "the_cell's_moment_μB": 0, "highest_filled_orbital": {"eV": 0.08, "percent_on_the_guest": 16}, "lowest_empty_orbital": {"eV": 1.53, "percent_on_the_guest": 3}}}}, "HSE06": {"moments_and_shares": "Hirshfeld's and Voronoi's, in our DFT code", "nearest_atoms_of_the_replaced_atom_Å": {"Se": [2.52, 2.52, 2.52, 2.52, 2.52, 2.52]}, "by_charge": {"0": {"no_atom_moved_in_this_functional": true, "nearest_atoms_Å": {"Se": [2.46, 2.46, 2.47, 2.47, 2.48, 2.48]}, "guest_off_its_site_Å": 0.0, "largest_move_of_a_host_atom_Å": 0.06, "the_cell's_moment_μB": 1, "moment_on_the_guest_μB": 0.8, "highest_filled_orbital": {"eV": -0.3, "percent_on_the_guest": 6}, "lowest_empty_orbital": {"eV": 0.28, "percent_on_the_guest": 10}}, "-1": {"no_atom_moved_in_this_functional": true, "nearest_atoms_Å": {"Se": [2.46, 2.46, 2.47, 2.47, 2.47, 2.48]}, "guest_off_its_site_Å": 0.0, "largest_move_of_a_host_atom_Å": 0.05, "the_cell's_moment_μB": 0, "highest_filled_orbital": {"eV": 0.05, "percent_on_the_guest": 13}, "lowest_empty_orbital": {"eV": 1.94, "percent_on_the_guest": 2}}}}, "DD-RSH-CAM": {"moments_and_shares": "Hirshfeld's and Voronoi's, in our DFT code", "nearest_atoms_of_the_replaced_atom_Å": {"Se": [2.52, 2.52, 2.52, 2.52, 2.52, 2.52]}, "by_charge": {"0": {"nearest_atoms_Å": {"Se": [2.47, 2.47, 2.49, 2.49, 2.49, 2.49]}, "guest_off_its_site_Å": 0.01, "largest_move_of_a_host_atom_Å": 0.04, "the_cell's_moment_μB": 1, "moment_on_the_guest_μB": 1.32, "highest_filled_orbital": {"eV": -0.26, "percent_on_the_guest": 8}, "lowest_empty_orbital": {"eV": 0.37, "percent_on_the_guest": 8}}, "-1": {"nearest_atoms_Å": {"Se": [2.47, 2.47, 2.48, 2.48, 2.48, 2.48]}, "guest_off_its_site_Å": 0.0, "largest_move_of_a_host_atom_Å": 0.05, "the_cell's_moment_μB": 0, "moment_on_the_guest_μB": 1.26, "highest_filled_orbital": {"eV": 0.17, "percent_on_the_guest": 8}, "lowest_empty_orbital": {"eV": 1.67, "percent_on_the_guest": 18}}}}}, "structure": {"host": {"relaxed_in": "r²SCAN+rVV10", "relaxed_by": "our DFT code", "cell": {"a": 3.3, "c": 13.151}, "sites": [["W", "2c", "1/3", "2/3", 0.25], ["Se", "4f", "1/3", "2/3", 0.6234]], "starting_structure": "a measured one from the Crystallography Open Database"}, "defect_in_r²SCAN+rVV10": {"supercell_vectors_Å": [[9.9, 0.0, 0.0], [4.95, 8.574, 0.0], [0.0, 0.0, 13.151]], "the_16_nearest_atoms_from_the_guest_by_charge_Å": {"0": [["Se", -1.61, -0.93, 1.62], ["Se", -1.61, -0.93, -1.62], ["Se", 1.63, -0.93, 1.62], ["Se", 1.63, -0.93, -1.62], ["Se", 0.01, 1.88, -1.62], ["Se", 0.01, 1.88, 1.62], ["W", -3.3, 0.0, 0.0], ["W", -1.65, -2.86, 0.0], ["W", 1.66, -2.86, 0.0], ["W", 3.31, 0.0, 0.0], ["W", -1.65, 2.87, 0.0], ["W", 1.65, 2.87, 0.0], ["Se", 0.01, -3.8, 1.65], ["Se", 0.01, -3.8, -1.65], ["Se", -3.29, 1.92, 1.65], ["Se", -3.29, 1.92, -1.65]], "-1": [["Se", -1.61, -0.93, 1.62], ["Se", -1.61, -0.93, -1.63], ["Se", 1.62, -0.93, 1.63], ["Se", 1.62, -0.93, -1.63], ["Se", 0.01, 1.87, 1.63], ["Se", 0.01, 1.88, -1.63], ["W", 1.66, -2.86, 0.0], ["W", -1.65, 2.87, 0.0], ["W", 3.31, 0.0, 0.0], ["W", -1.65, -2.87, 0.0], ["W", 1.65, 2.87, 0.0], ["W", -3.31, 0.0, 0.0], ["Se", 0.01, -3.8, 1.65], ["Se", 0.01, -3.8, -1.66], ["Se", -3.29, 1.91, 1.66], ["Se", -3.29, 1.91, -1.66]]}}}, "notes": {"on all the methods": ["Charges from +1 to −1 were calculated, in a supercell of 54 atoms whose images lie 9.9 Å apart. There, at one mean-value k-point, away from Γ, VASP relaxed 23 defect structures with PBEsol, and then, with r²SCAN+rVV10, the best at each charge that the defect held. A relaxation stops, often at its first step in the second functional, once it is predicted to gain under 4 meV more in the first or 8 meV in the second (16 after its first step), and that gain is counted. One that runs out of steps may have up to 50 meV left. The size correction (after Kumagai and Oba) uses a static permittivity of 6.4 to 14.6 by axis. That correction takes the crystal as uniform, and served for the search's comparisons of sites, structures and spins in PBEsol and r²SCAN+rVV10, and for relaxation energies. For the formation energies and levels it was then replaced, in each functional and supercell, by a like correction for a Gaussian charge in a stack of dielectric slabs, one for each layer, with 0.7 Å of vacuum between them and the same overall permittivities. That includes a dipole across the nearest gap between layers, whose size was matched to the far atoms' potentials. None of the tests against measurements used the slabs. Of the structures in PBEsol, 8 began from random distortions, at charges of 0 and −1. Where PBEsol left other forms near the best there, the lowest few were relaxed in r²SCAN+rVV10 too. That stage found no clearly lower state that is counted. That gave a lower state, in the first supercell by 0.12 eV at +1 (from 2 to 0 μB).", "With r²SCAN+rVV10, VASP also ran the states that are stable or nearly so in a larger supercell, of 114 atoms whose images lie 14.4 Å apart, but at a charge of 0, a carrier that was held in the first cell didn't stay localised there by our test, which can be too strict. So they all keep the first cell's energies, of which that state's is less sure than usual.", "Only the nearest neighbours are listed, so longer bonds may be left out.", "Every value leaves out spin–orbit coupling, which in r²SCAN+rVV10 narrows the host's gap by 0.08 eV (7%).", "The host was relaxed with its symmetry kept. On a coarser k-mesh that both codes took, VASP's gap with the supercell's PAW files differs from our DFT code's in HSE06 by +0.019 eV (+1.3%), and in DD-RSH-CAM by +0.040 eV (+2.7%).", "DD-RSH-CAM's share of exact exchange comes from the electronic permittivity in r²SCAN, and wasn't made self-consistent. Fitted to the screening in the random-phase approximation on r²SCAN's bands, its inverse range is 1.36 Å⁻¹.", "The search can still miss a lower structure. In 91 settled defects of a random sample, twelve further random starting structures at each charge that they held lowered the least energy at some Fermi level by over 0.1 eV in 11, in r²SCAN's first supercell. The median of those falls was 0.4 eV (17% of the gap), and the largest 1.9 eV. Counting unstable charges too, 27 of 424 states fell by over 0.1 eV. This record's values include no such further random structures.", "These energies are the first supercell's alone, at one k-point. ", "To scale any error here, 0.1 eV is 6.7% of this crystal's gap in HSE06. The tests and other runs of ours that the methods' notes cite mostly used earlier builds of the programs."], "on r²SCAN+rVV10": ["Aligned by the mean electrostatic potential, HSE06's valence-band top lies 0.20 eV below r²SCAN+rVV10's, and its conduction-band bottom 0.18 eV above r²SCAN+rVV10's, whose gap is 1.12 eV with the supercell's settings. Unless it is said below, a deep level stays put while those edges move, so its depth changes by that edge's shift.", "Where one more hole or electron leaves the structure and the other spins much as they were, the number of such carriers that are taken to move with their band edge grows by at most one, and beyond the stable charges it doesn't fall. ", "No positive state was found to be stable in the gap (though the crossing (+1/0) lies only 0.30 eV inside the valence band).", "At a charge of 0, with one unpaired electron and 44% of the atoms' spin on one V, it has 6 Se at 2.48 Å, where W had 6 Se at 2.53 Å. At a charge of −1, it has 6 Se at 2.48 Å, where W had 6 Se at 2.53 Å.", "The following capture's numbers are only for information, and aren't settled, since a carrier didn't stay localised in the larger supercell. At a charge of 0 the defect can capture an electron from the conduction-band bottom, which frees 1.26 eV. The atoms then move, by 0.3 amu^½ Å in mass-weighted distance, and give 0.01 eV to phonons, so the emission peaks at 1.24 eV. They relax too little within the cell for the phonons' energy to be told from noise, but by a classical estimate the band is 0.06 eV wide at half its height at 300 K. As it came, that energy is 31 meV, for a Huang–Rhys factor of 0.5, which is only for information. The two states' parabolas cross 27.1 eV up, which is the classical barrier to capture without light. Any error in HSE06's gap passes into these energies.", "Each layer's mean position in its plane was held, since in a supercell one defect can make whole layers slide, as it couldn't in a large crystal. Where V has a partly filled d or f shell, its levels are less sure, since r²SCAN misplaces such a shell.", "With the Fermi level less than 0.90 eV below the conduction-band bottom its energy is below zero, so it would form until it had pushed the Fermi level back.", "At a charge of +1, where it isn't stable, the last carriers may be the band's own, which only so small a cell holds near the defect.", "The chemical potentials rest on energies at 0 K in r²SCAN+rVV10, by our DFT code, of the elements, the host and any competing phases, each relaxed within its symmetry and searched for lower magnetic states in small cells. Those phases were picked from lists of known and predicted crystals by earlier calculations and learned potentials' estimates, so one may have been missed. Unmeasured cells that seem to be only the host with a little of the guest weren't counted.", "The potentials depend on a compound of which our lists have no measured structure. If it isn't really so stable, the defect would usually cost less."], "on HSE06": ["Our DFT code then relaxed the perfect cell and five of the defect's structures in HSE06, on the same lattice but without dispersion forces. The perfect cell's atoms moved by up to 0.01 Å, which gained 0.03 eV, and the defect's structures were given the same moves beforehand. The valence-band top and the gap of 1.51 eV are HSE06's by our DFT code for the crystal's own cell, whose atoms were relaxed likewise, but on a k-mesh and with its symmetry kept. That widened the gap by 0.01 eV.", "At each structure's end our DFT code searched for a lower electronic state, with the net spin free. The atoms were held in that search, so it can miss a state that is lower only once they have moved. For the states that count it found none more than 0.03 eV lower.", "At a charge of −1 the defect was also relaxed from the structure and spin that it has in DD-RSH-CAM, which gave no clearly lower state that it holds tightly.", "As the Fermi level rises through the gap, the defect's charge goes from 0 to −1. (0/−1) lies 0.20 eV above the valence-band top and 1.32 eV below the conduction-band bottom. No positive state was found to be stable in the gap (though the crossing (+1/0) lies only 0.29 eV inside the valence band).", "Counting from the valence-band top, the study from r²SCAN+rVV10's energies, in HSE06's gap of 1.50 eV on r²SCAN's structure, has (0/−1) at 0.25 eV.", "At a charge of 0, with one unpaired electron and 67% of the atoms' spin on one V, it has 6 Se at 2.47 Å, where W had 6 Se at 2.52 Å. At a charge of −1, it has 6 Se at 2.47 Å, where W had 6 Se at 2.52 Å.", "The defect's own relaxation in HSE06 gained 0.00 eV at +1, 0.00 eV at 0 and 0.00 eV at −1.", "At a charge of 0 the defect can capture an electron from the conduction-band bottom, which frees 1.32 eV. The atoms then move, by 0.3 amu^½ Å in mass-weighted distance, and give 0.01 eV to phonons, so the emission peaks at 1.31 eV. They relax too little within the cell for the phonons' energy to be told from noise, but by a classical estimate the band is 0.05 eV wide at half its height at 300 K. The two states' parabolas cross 42.6 eV up, which is the classical barrier to capture without light. Any error in HSE06's gap passes into these energies. This isn't the light of a transition within V's own d or f shells, which wasn't calculated. With so little relaxation the barrier can't be told from noise either. This hybrid's light, as it's calculated here, wasn't checked against measurement. In r²SCAN+rVV10 a carrier at a charge of 0 didn't stay localised in the larger supercell. The hybrid wasn't run there, so the first cell's small size may be what holds its own, and this capture's numbers are less sure. This capture's relaxation rests on one k-point in the first supercell, and has no usable check on more. ", "Each layer's mean position in its plane was held, since in a supercell one defect can make whole layers slide, as it couldn't in a large crystal. Where V has a partly filled d or f shell, its levels are less sure, since its starting structures and spins come from semilocal functionals, and a hybrid too can misplace such a shell."], "on DD-RSH-CAM": ["Our DFT code then relaxed the perfect cell and five of the defect's structures in DD-RSH-CAM, on the same lattice but without dispersion forces. The perfect cell's atoms moved by up to 0.01 Å, which gained 0.02 eV, and the defect's structures were given the same moves beforehand. The valence-band top and the gap of 1.51 eV are DD-RSH-CAM's by our DFT code for the crystal's own cell, whose atoms were relaxed likewise, but on a k-mesh and with its symmetry kept. That widened the gap by 0.01 eV. DD-RSH-CAM's share of exact exchange falls from 100% at short range to 8% at long range, which is the inverse of the crystal's electronic permittivity, and is half way between at 0.4 Å. Where a band edge is made of d levels whose shell isn't full, DD-RSH-CAM's gap can be far too wide: by 1 to 3 eV in the monoxides from MnO to NiO (Liu et al., 2020, J. Phys.: Condens. Matter 32, 015502). In our tests it is 0.7 eV too wide in TiO₂, whose shell is empty, and in LiCoO₂, whose cobalt has no moment, it is 6.5 eV where HSE06 gives 4.2.", "At each structure's end our DFT code searched for a lower electronic state, with the net spin free. The atoms were held in that search, so it can miss a state that is lower only once they have moved. At a charge of +1 the state that counts is that search's, with two unpaired electrons, and lies 0.16 eV below the state with no net spin from which the search began, which is part of its gain on relaxing. At a charge of −1 the state that counts is that search's, with opposed moments and no net spin, and lies 0.11 eV below the state with no net spin from which the search began, which is part of its gain on relaxing.", "At a charge of −1 the defect was also relaxed from the structure and spin that it has in HSE06, which gave no clearly lower state that it holds tightly.", "As the Fermi level rises through the gap, the defect's charge goes from 0 to −1. (0/−1) lies 0.28 eV above the valence-band top and 1.23 eV below the conduction-band bottom. No positive state was found to be stable in the gap (though the crossing (+1/0) lies only 0.18 eV inside the valence band).", "Counting from the valence-band top, the study from r²SCAN+rVV10's energies, in HSE06's gap of 1.5 eV, has (0/−1) at 0.25 eV. That puts (0/−1) 1.26 eV below HSE06's conduction-band bottom.", "At a charge of 0, with one unpaired electron and 69% of the atoms' spin on one V, it has 6 Se at 2.48 Å, where W had 6 Se at 2.52 Å. At a charge of −1, it has 6 Se at 2.48 Å, where W had 6 Se at 2.52 Å.", "The defect's own relaxation in DD-RSH-CAM gained 0.17 eV at +1, 0.03 eV at 0 and 0.11 eV at −1.", "At a charge of 0 the defect can capture an electron from the conduction-band bottom, which frees 1.23 eV. The atoms then move, by 0.4 amu^½ Å in mass-weighted distance, and give 0.01 eV to phonons, so the emission peaks at 1.22 eV. They relax too little within the cell for the phonons' energy to be told from noise, but by a classical estimate the band is 0.05 eV wide at half its height at 300 K. The two states' parabolas cross 37.1 eV up, which is the classical barrier to capture without light. Any error in DD-RSH-CAM's gap passes into these energies. This isn't the light of a transition within V's own d or f shells, which wasn't calculated. With so little relaxation the barrier can't be told from noise either. This hybrid's light, as it's calculated here, wasn't checked against measurement. In r²SCAN+rVV10 a carrier at a charge of 0 didn't stay localised in the larger supercell. The hybrid wasn't run there, so the first cell's small size may be what holds its own, and this capture's numbers are less sure. This capture's relaxation rests on one k-point in the first supercell, and has no usable check on more. ", "Each layer's mean position in its plane was held, since in a supercell one defect can make whole layers slide, as it couldn't in a large crystal. Where V has a partly filled d or f shell, its levels are less sure, since its starting structures and spins come from semilocal functionals, and a hybrid too can misplace such a shell."]}, "run_times": ["HSE06 single point, with a search for lower states, in our DFT code, 2 runs (54 atoms): 185 to 324 s each on 8 vCPUs (AMD EPYC, Intel Xeon).", "HSE06 relaxation, with a search for lower states, in our DFT code, 6 runs (54 atoms): 204 to 1,391 s each on 8 vCPUs (AMD EPYC).", "HSE06 band edges of the host in our DFT code, 2 runs (6 atoms): 7 to 9 s each on 16 vCPUs (AMD EPYC).", "HSE06 relaxation of the host's own cell in our DFT code (6 atoms): 26 s on 8 vCPUs (Intel Xeon).", "DD-RSH-CAM single point, with a search for lower states, in our DFT code, 2 runs (54 atoms): 507 to 743 s each on 8 vCPUs (AMD EPYC, Intel Xeon).", "DD-RSH-CAM relaxation, with a search for lower states, in our DFT code, 5 runs (54 atoms): 276 to 2,586 s each on 8 vCPUs (AMD EPYC).", "DD-RSH-CAM band edges of the host in our DFT code, 2 runs (6 atoms): 6 to 12 s each on 16 vCPUs (AMD EPYC).", "DD-RSH-CAM relaxation of the host's own cell in our DFT code (6 atoms): 17 s on 8 vCPUs (Intel Xeon).", "HSE06 single point of a reference in our DFT code, 2 runs (1 atoms): 14 to 29 s each on 8 vCPUs (AMD EPYC, Intel Xeon).", "r²SCAN+rVV10 single point, with a search for lower states, in our DFT code, 3 runs (54 atoms): 92 to 150 s each on 8 vCPUs (AMD EPYC, Intel Xeon).", "r²SCAN+rVV10 single point of a reference in our DFT code, 2 runs (1 atoms): 3 s each on 8 vCPUs (AMD EPYC)."]}